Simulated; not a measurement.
{"formula": "NaPbBrF2", "space_group": "P4mm", "property": "band gap under pressure", "method": {"name": "r²SCAN, from cells of slightly less and more volume with the shape and atoms relaxed, at 0 K", "program": "dft", "known_error": "In our tests of r²SCAN on nine mostly stiff crystals without moments, the gap's dE/d ln V was on average 1.0 eV from the measured one and its dE/dP 7 meV per GPa, though a soft crystal's error per GPa can be many times that."}, "notes": ["The slopes leave out spin–orbit coupling, which can change them.", "The remaining notes are on the crystal's structure and ground state.", "Without spin–orbit coupling, the gap in r²SCAN of a halide of Tl or Pb is typically about 10% too narrow.", "With spin–orbit coupling a gap in r²SCAN is usually too narrow, so it needn't be nearer the real one than the gap without."], "caution": "Some of these results are doubtful; see the notes after them.", "structure": {"cell": {"a": 4.114, "c": 6.664}, "sites": [["Na", "1a", 0, 0, 0], ["Pb", "1b", 0.5, 0.5, 0.3343], ["Br", "1a", 0, 0, 0.571], ["F", "2c", 0.5, 0, 0.1372]], "relaxed_in": "r²SCAN", "starting_structure": "a calculated one from the Alexandria database"}, "values": {"gap_slope_with_pressure_meV_per_GPa": 34.5, "gap_slope_with_log_volume_eV": -1.1, "least_direct_gap_slope_with_log_volume_eV": -3.19, "hydrostatic_bulk_modulus_GPa": 31.8}, "ground_state": {"method": "r²SCAN", "program": "dft", "energy_above_hull_meV_per_atom": 11, "band_gap_eV": 3.78, "band_gap_with_spin_orbit_eV": 3.38, "magnetic_order": "none"}, "notes_on_the_results": {"notes": ["With 2% less and more volume (steps of 0.02 in ln V), and the shape and atoms relaxed, the pressure changes by +0.67 and −0.60 GPa, which is a bulk modulus of 31.8 GPa. Each 1% of volume changes a by 0.23% and c by 0.53%.", "The r²SCAN gap changes by +20 meV when squeezed and by −23 meV when stretched, so dE/d ln V is −1.10 eV and dE/dP is 34.5 meV per GPa.", "The least direct gap changes by +63 meV when squeezed and by −64 meV when stretched, so its dE/d ln V is −3.19 eV and its dE/dP is 100.3 meV per GPa.", "Its elastic constants didn't settle whether the structure is mechanically stable, and these results are for it with its symmetry kept."]}, "run_times": {"this_property": ["r²SCAN relaxation in a fixed cell, 5 runs (5 atoms, 384 k-points): from 12 s (2 steps) to 28 s (4 steps) on 4 vCPUs (Intel Xeon), summing to 94 s.", "r²SCAN single point with band energies, 3 runs (5 atoms, bands at 46 k-points): from 7 s (72 k-points) to 13 s (96 k-points) on 4 vCPUs (Intel Xeon), summing to 32 s.", "Together these used 8.4 vCPU-minutes."]}}